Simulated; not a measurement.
{"formula": "Ca3Ag2Zn", "space_group": "P4/mmm", "property": "surface energy and work function", "of": {"face": "(1 0 3)", "termination": "Ca3Ag2Zn, with Ca3Ag2Zn at 2.60 Å beneath it as cut"}, "method": {"name": "r²SCAN on a slab", "program": "dft", "known_error": "In our r²SCAN tests, work functions were 0.2 eV too low on average and up to 0.7 (37 faces of 16 crystals), and five elements' mean surface energies within 21% of measurement; compounds' are untested."}, "notes": ["The surface stress is rough: in our test on one face of a metal, it went from 0.8 to 1.9 N/m with the mesh and the thickness.", "The slab is bare and stoichiometric. A learned potential (PET-OMat) chose its cut and starting positions, from which r²SCAN relaxed it. A reconstruction may have been missed, and no other thickness was tried."], "values": {"surface_energy_J_per_m2": 0.68, "work_function_eV": 2.9, "tensile_surface_stress_averaged_over_directions_N_per_m": 0.2, "outer_atoms_move_out_from_slab_middle_A": {"Ca": 0.03, "Ag": -0.28, "Zn": -0.25}}, "structure": {"cell": {"a": 3.669, "c": 11.05}, "sites": [["Ca", "1a", 0, 0, 0], ["Ca", "2g", 0, 0, 0.3366], ["Ag", "2h", 0.5, 0.5, 0.1681], ["Zn", "1d", 0.5, 0.5, 0.5]], "relaxed_in": "r²SCAN", "starting_structure": "a calculated one from the Alexandria database", "slab": {"atoms": 30, "thickness_A": 13.0, "surface_cell": {"a": 3.67, "b": 15.6, "gamma": 90.0}}}, "ground_state": {"method": "r²SCAN", "program": "dft", "energy_above_hull_meV_per_atom": 37, "magnetic_order": "none"}, "notes_on_the_results": {"notes": ["The cut breaks 14.0 Ca–Ag (3.19 Å), 10.5 Ca–Ca (3.61 to 3.72 Å), 7.0 Ca–Zn (3.16 Å) and 5.2 Ag–Ag (3.67 to 3.71 Å) bonds per nm², for the two new faces together."]}, "run_times": {"this_property": ["The learned potential PET-OMat, first guess at the structure, which DFT may not use (6 atoms): 11 s on 4 vCPUs (AMD EPYC).", "The learned potential PET-OMat, screening and relaxations of candidate slabs, 3 runs (at most 112 atoms): from 18 s (1 face) to 3.7 min (14 faces) on 16 vCPUs, summing to 5.0 min.", "r²SCAN relaxation in a fixed cell, 3 runs (cell with vacuum): from 29 s (30 atoms, 30 k-points, 4 steps) to 2.4 min (48 atoms, 20 k-points, 5 steps) on 16 vCPUs, summing to 4.3 min.", "r²SCAN relaxation in a fixed cell, 2 runs (6 atoms, 100 k-points, cell with vacuum, 3 steps): 29 to 30 s each on 4 vCPUs (AMD EPYC).", "r²SCAN single point, 4 runs: from 15 s (12 atoms, 810 k-points) to 1.9 min (30 atoms, 60 k-points, cell with vacuum) on 16 vCPUs, summing to 4.2 min.", "r²SCAN single point, 5 runs (6 atoms): from 27 s (225 k-points, cell with vacuum) to 1.7 min (1,500 k-points) on 4 vCPUs, summing to 4.2 min.", "Together these used 4.0 vCPU-hours.", "These runs were for 5 cuts of its faces together."]}}